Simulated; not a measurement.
{"formula": "GaN", "space_group": "P6_3mc", "property": "point defect", "of": {"defect": "B on Ga's site"}, "method": {"name": "r²SCAN supercell at one k-point, searched from several starting structures in PBEsol, corrected for its size, and set against HSE06's band edges, with the energies of the states that are stable or nearly so from a larger supercell of 140 atoms", "program": "VASP 6.6.1, with our DFT code for the band edges and the permittivity, and pydefect 0.10.1 for the correction", "known_error": "This sort of defect wasn't checked systematically, but donors' levels deeper than 0.1 eV were 0.4 eV from measured ones on average, and anion vacancies' 0.6 eV; formation energies were 0.5 eV off for Schottky and Frenkel pairs, nearly all in halides, and a like calculation of neutral oxygen vacancies was 0.8 eV off; those tests had no larger supercell."}, "notes": ["Charges from +2 to −2 were calculated, in a supercell of 72 atoms whose images lie 9.5 Å apart. There, at one mean-value k-point, away from Γ, VASP relaxed 19 defect structures with PBEsol, and then, with r²SCAN, the best at each charge that the defect held. A relaxation stops, often at its first step in the second functional, once it is predicted to gain under 4 meV more in the first or 8 meV in the second, and that gain is counted. One that runs out of steps may have up to 50 meV left. The size correction (after Kumagai and Oba) uses a static permittivity of 9.6 to 10.6 by axis.", "N₂ is taken as no richer than at 1000 K and 1 bar, and all else is at 0 K.", "An electron that might trap itself beside it wasn't sought. Only the nearest neighbours are listed, so longer bonds may be left out. HSE06 often makes so wide a gap too narrow, by a few tenths of an eV or, in the widest, by over 2 eV, so levels may lie further from one edge or both than is given, and one just inside the true gap may be missed. The edges' error also passes into the formation energies of charged states, and of those with a shallow or localised carrier.", "The remaining notes are on the crystal's structure and ground state.", "The gap in r²SCAN is typically 20 to 30% too narrow, by our tests."], "caution": "Some of these results are doubtful; see the notes after them.", "values": {"host_band_gap_eV": 3.2, "stable_charges": [0], "transition_levels": [], "formation_energy_with_fermi_level_at_valence_band_top_eV": {"0": 1.91}, "formation_energy_with_fermi_level_in_mid_gap_eV": 1.91, "growth_for_these_energies": {"favours_the_defect": "most", "chemical_potentials_from_elements_at_0_K_eV": {"B": -1.45, "Ga": 0.0}, "in_equilibrium_with": ["solid BN from the Materials Project"]}}, "structure": {"cell": {"a": 3.183, "c": 5.183}, "sites": [["Ga", "2b", "1/3", "2/3", 0], ["N", "2b", "1/3", "2/3", 0.3768]], "relaxed_in": "r²SCAN", "starting_structure": "a calculated one from the Materials Project"}, "ground_state": {"method": "r²SCAN", "program": "our DFT code", "energy_above_hull_meV_per_atom": 0, "magnetic_order": "none"}, "notes_on_the_results": {"notes": ["Aligned by the mean electrostatic potential, HSE06's valence-band top lies 0.56 eV below r²SCAN's, and its conduction-band bottom 0.30 eV above r²SCAN's, whose gap is 2.34 eV with the supercell's settings. Unless it is said below, a deep level stays put while those edges move, so its depth changes by that edge's shift.", "With r²SCAN, VASP also relaxed the states that are stable or nearly so in a larger supercell, of 140 atoms whose images lie 12.2 Å apart, and corrected them likewise. That changed their energies by −0.15 eV at 0. The results include those changes, while the structures and any other state's energy are the first cell's. Counting from the valence-band top, the first cell alone gave no level in the gap. A still larger cell might move the formation energy by up to as much again, either way.", "The defect is neutral at every Fermi level, with no level in the gap.", "At a charge of 0, it has 4 N at 1.66 Å, where Ga had 4 N at 1.95 Å.", "With the Fermi level at the valence-band top, the formation energy is 3.06 eV at a charge of +2. By these runs that charge is never stable, and in a larger cell the defect may not keep it.", "The functionals r²SCAN and HSE06 agree that this defect stays neutral, with no donor or acceptor level. These results aren't independent: the hybrid starts from r²SCAN's structures and spins and tries no other charge, and r²SCAN takes HSE06's band edges. The defect wasn't calculated in DD-RSH-CAM.", "Across a series of dopants on Ga's site in this crystal, r²SCAN, HSE06 and DD-RSH-CAM mostly agree on the trend of the levels that all three give as values. Among 13 dopants, 24 pairs of those levels have the same charges and lie at least 5% of the gap apart in some functional, and all three put 23 of these pairs in the same order. That leaves out any level that one of them doesn't settle, on which they may agree less. On whether a dopant can turn positive, negative, both or neither anywhere in the gap, they agree for 11 of the 13 whose stable charges all three give."]}, "run_times": {"this_property": ["Our DFT code, r²SCAN single point (4 atoms, 245 k-points): 5 s on 4 vCPUs (AMD EPYC).", "Our DFT code, HSE06 single point (4 atoms, 245 k-points): 9 s on 16 vCPUs (AMD EPYC).", "Our DFT code, r²SCAN single point with band energies (4 atoms, 486 k-points, bands at 4 k-points): 3 s on 4 vCPUs (AMD EPYC).", "Our DFT code, r²SCAN DFPT Γ-point phonons, permittivity and Born charges with their ground state (4 atoms, 486 k-points, further k-points of its own for the field's response): 17 s on 4 vCPUs (AMD EPYC).", "pydefect, finite-size charge corrections, 18 runs: 2 to 3 s each on 4 vCPUs (AMD EPYC), summing to 42 s.", "Its runs, timed or not, include those on the perfect crystal, and any on an element, but not those behind its hull of competing phases."]}}